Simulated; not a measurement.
{"formula": "YCoB2", "space_group": "Pnma", "property": "altermagnetism and spin splitting", "method": {"name": "r²SCAN", "program": "dft", "known_error": "Its classing of a given order agreed with a second analysis for all 137 antiferromagnets in our tests, so it is as sure as the calculated order and structure."}, "notes": ["The remaining notes are on the crystal's structure and ground state.", "r²SCAN puts the magnetic metals Cr, Fe and Co too low in energy beside many of their compounds, so one that has been made can seem unstable, most of all where that element is among its competing phases.", "r²SCAN can choose the wrong magnetic order, or give one to a crystal that really has none."], "caution": "The crystal's structure or ground state is in some doubt; see the notes after the results.", "structure": {"cell": {"a": 5.766, "b": 5.222, "c": 6.096}, "sites": [["Y", "4c", 0.0053, 0.25, 0.1571], ["Co", "4c", 0.1824, 0.25, 0.6805], ["B", "8d", 0.1251, 0.5884, 0.4576]], "relaxed_in": "r²SCAN", "starting_structure": "a calculated one from the Alexandria database"}, "values": {"is_altermagnet": false, "largest_spin_moment_within_a_sphere_μB": 0.72}, "ground_state": {"method": "r²SCAN", "program": "dft", "energy_above_hull_meV_per_atom": 77, "magnetic_order": "antiferromagnetic"}, "notes_on_the_results": {"notes": ["In the calculated order, spins are parallel out to 3.00 Å, and opposed in all of the Co–Co pairs at 4.01 Å and in all at 4.09 Å. The real crystal's pattern can be another.", "It isn't an altermagnet, since an inversion takes one spin's atoms to the other's, which makes the two spins' bands the same at every k-point. None of the orders that were searched is one.", "The remaining notes are on the crystal's structure and ground state.", "Calculated moments can open a gap as narrow as this crystal's in one that is really a metal, as r²SCAN's do in TaSe₂, though a real gap may also be wider."]}}